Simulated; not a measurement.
{"formula": "Sr4Ru3O10", "space_group": "Cmce", "property": "optical response and colour of a metal", "method": {"name": "r²SCAN", "program": "dft", "known_error": "In our tests on 21 metals, its reflectance near 633 nm missed the measured one by 4 percentage points in the median, but by 19 to 28 in copper, TiN and AuAl₂, and in an earlier test by 38 in VN."}, "notes": ["The spectrum is that of independent particles, without local fields or spin–orbit coupling. The free electrons' damping isn't calculated, but taken as 0.1 eV. The transitions between bands are smeared by 0.1 eV, and their lifetimes, which would smooth peaks and dips, are left out.", "A reflectance is a flat surface's at normal incidence, and the colour is that of its mirror reflection in daylight. They and ε are means over polarisations. The film is free-standing and has that mean ε, and the sunlight is AM1.5G. The sphere is far smaller than the wavelength, and a value for a range is a mean over photon energy.", "These are the figures of the magnetic order that is given, and can change much with that order. The plasma energy and colour can be far off if the moments are false.", "The lowest plasmon is taken as the first energy at which ε₁ rises through zero with an ε₂ under 2, or under 5 if that zero is sharp. The strongest peak of energy loss can lie far higher.", "The remaining notes are on the crystal's structure and ground state.", "Without a U, r²SCAN can turn an insulating oxide or halide with moments into a metal.", "r²SCAN can give a metal moments that are too large, or that the real one lacks, and can choose the wrong order."], "caution": "The crystal's structure or ground state is in some doubt; see the notes after the results.", "structure": {"cell": {"a": 28.708, "b": 5.509, "c": 5.509}, "sites": [["Sr", "8d", 0.2961, 0, 0], ["Sr", "8d", 0.4303, 0, 0], ["Ru", "4a", 0, 0, 0], ["Ru", "8d", 0.1401, 0, 0], ["O", "8d", 0.0686, 0, 0], ["O", "8d", 0.2104, 0, 0], ["O", "8f", 0, 0.2031, 0.2969], ["O", "16g", 0.1389, 0.2145, 0.7146]], "relaxed_in": "r²SCAN", "starting_structure": "a measured one from the Crystallography Open Database"}, "values": {"unscreened_plasma_energy_of_free_electrons_eV": 2.16, "least_unscreened_plasma_energy_over_polarisations_eV": 0.3, "polarisation_of_plasmon_and_onset": "along c", "lowest_plasmon_eV": 1.28, "interband_onset_eV": null, "width_of_clear_window_above_plasmon_eV": 0.22, "reflectance_percent": {"450 nm": 21, "550 nm": 15, "633 nm": 17, "650 nm": 17}, "permittivity_at_633_nm": {"ε1": 3.6, "ε2": 2.7}, "interband_ε2": {"0.5 eV": 13, "0.75 eV": 15, "1 eV": 1.9, "1.25 eV": 0.67, "1.5 eV": 0.85, "2 eV": 2.5, "3 eV": 4.1, "5 eV": 2.8}, "colour_CIELAB": {"L*": 46, "a*": 5, "b*": -10, "C*": 12}, "sunlight_absorbed_by_an_opaque_piece_percent": 68, "daylight_through_a_10_nm_film_percent": 80, "width_of_hyperbolic_range_eV": 0.19, "absorption_of_a_small_sphere_in_water_um2_per_um3": {"400 to 700 nm": 8.3, "700 to 1350 nm": 19}, "mean_interband_ε2_from_800_to_2500_nm": 6.0}, "ground_state": {"method": "r²SCAN", "program": "dft", "energy_above_hull_meV_per_atom": 0, "magnetic_order": "ferromagnetic", "kind_of_order_is_decided_in_this_method": false}, "notes_on_the_results": {"notes": ["The free electrons' plasma energy is 2.16 eV (0.3 along a, 2.6 along b and 2.7 along c). The plasmon is given for light polarised along c, where the crystal conducts best. With the transitions between bands, the lowest plasmon lies at 1.28 eV, where that polarisation's ε₁ rises through zero and ε₂, with the free electrons' part, is 0.69. By axis, the lowest plasmons are: 1.39 eV along a, 1.28 eV along b and 1.28 eV along c.", "Up to 8 eV, the mean ε₂ of the transitions between bands has local peaks of 2.6 at 1.9 eV, 5.1 at 3.4 eV and 5.0 at 5.7 eV. For light polarised along c, the ε₂ of the transitions between bands is already over 1 at 0.3 eV, the lowest energy that is looked at, so no onset is given. But it falls under 1 higher up. Counting only energies below 5 eV, it stays there longest from 0.95 eV, and that stretch ends at 1.50 eV. It stays under 1 from the plasmon up to 1.50 eV, which is a clear window of 0.22 eV.", "At 633 nm, depending on the polarisation, it reflects 12% along a, 19% along b and 19% along c, a contrast of 7 points.", "Between 0.5 and 5 eV, a small sphere of it in water absorbs with its most prominent peak at 1.09 eV, where its cross-section for each volume is 73 μm² per μm³ and ε is −3.3 + 1.1i for the polarisation that absorbs most. The sphere's plasmon needs ε₁ near −3.5 and a small ε₂.", "From 0.3 eV, the lowest energy that is looked at, to 0.49 eV the crystal is hyperbolic: ε₁ is negative for one polarisation and positive for another, and in both larger in size than ε₂. The loss matters least at 0.30 eV, where ε is 34 + 18i along a, −125 + 50i along b and −125 + 50i along c. Its upper end is set by the positive ε₁, where ε is 29 + 29i along a.", "The remaining notes are on the crystal's structure and ground state.", "The magnetic order is undecided, since the lowest states are too close to rank with confidence.", "The ground state leaves out spin–orbit coupling, which is strong on Ru, and can change or remove the moments, and with them the order and any gap."]}, "run_times": {"this_property": ["r²SCAN single point with independent-particle optics (34 atoms, 480 k-points, 207 empty bands, spin-polarised): 5.3 h on 16 vCPUs (AMD EPYC)."]}}